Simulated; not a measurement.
{"formula": "IrF4", "space_group": "Fdd2", "property": "surface energy and band edges", "of": {"face": "(0 1 0)", "termination": "half a plane of F, with half a plane of F at 0.86 Å and Ir at 1.63 Å beneath it as cut"}, "method": {"name": "r²SCAN on a slab, with HSE06 for the band edges that are marked so", "program": "dft", "known_error": "Magnets with a gap are untested, and on ten faces of other crystals ionisation energies were on average 0.8 eV too low in r²SCAN and 0.4 eV off in HSE06, and up to 1.7 and 1.1 too low."}, "notes": ["The slab was started in the crystal's magnetic order, and no other was tried at the face.", "The band edges are the crystal's own, and leave out the face's states in the gap.", "The moments are sizes, for each element's outermost atoms, however deep those lie. Each is within a sphere whose radius is about 0.4 of its atom's shortest bond, so a change in that bond at the face changes the value by that alone.", "The cut isn't flat, but goes round some atoms.", "The cut breaks 7.6 Ir–F (2.02 Å) bonds per nm², for the two new faces together.", "The slab's atoms weren't shaken in DFT, so any distortion that orders the orbitals at the face may have been missed. In our tests with a U on six faces whose ions have a choice of orbitals, shaking lowered two surface energies, by 12 and 23%.", "The slab is bare and stoichiometric. A learned potential (PET-OMat) chose its cut and starting positions, from which r²SCAN relaxed it, with its middle held. A reconstruction may have been missed.", "The remaining notes are on the crystal's structure and ground state.", "The ground state's two gaps alone don't show whether spin–orbit coupling has inverted the bands.", "With spin–orbit coupling a gap in r²SCAN is usually too narrow, unless the bands are inverted, so it needn't be nearer the real one than the gap without.", "The magnetic orders were compared without spin–orbit coupling, which is strong on Ir, and can change which is lowest.", "r²SCAN can choose the wrong magnetic order, or give one to a crystal that really has none."], "caution": "Some of these results are doubtful; see the notes after them.", "structure": {"cell": {"a": 9.235, "b": 9.684, "c": 5.727}, "sites": [["Ir", "8a", 0, 0, 0], ["F", "16b", 0.1246, 0.1688, 0.9963], ["F", "16b", 0.1232, 0.4196, 0.7175]], "relaxed_in": "r²SCAN", "starting_structure": "a calculated one from the Materials Project", "slab": {"atoms": 50, "thickness_A": 24.2, "surface_cell": {"a": 5.43, "b": 5.43, "gamma": 116.4}}}, "values": {"surface_energy_J_per_m2": 0.22, "ionisation_energy_eV": 8.21, "electron_affinity_eV": 7.86, "ionisation_energy_hse06_eV": 9.28, "electron_affinity_hse06_eV": 7.46, "gap_at_face_eV": 0.15, "filled_surface_states_above_valence_top_eV": 0.1, "empty_surface_states_below_conduction_bottom_eV": 0.11, "tensile_surface_stress_averaged_over_directions_N_per_m": 0.5, "outer_atoms_move_out_from_slab_middle_A": {"F": -0.75}, "moment_within_spheres_of_topmost_atoms_μB": {"Ir": 0.66}, "their_moment_within_spheres_in_the_crystal_μB": {"Ir": 0.45}}, "ground_state": {"method": "r²SCAN", "program": "dft", "energy_above_hull_meV_per_atom": 0, "magnetic_order": "ferromagnetic"}, "notes_on_the_results": {"notes": ["Relaxing forms new Ir–F bonds of 1.83 Å in place of severed ones.", "It moves F atoms by up to 3.2 Å, so the values are of a face that has rearranged, and may no longer end as it was cut.", "The values leave out spin–orbit coupling, which takes the crystal's gap from 0.36 to 0.20 eV, and can move both band edges. If it inverts the bands, the real face may have states that cross the gap.", "The remaining notes are on the crystal's structure and ground state.", "Without a U, the gap in r²SCAN of a compound with moments on an open d shell can be several times too narrow."]}, "run_times": {"this_property": ["The learned potential PET-OMat, first guess at the structure, which DFT may not use (10 atoms): 7 s on 4 vCPUs (Intel Xeon).", "The learned potential PET-OMat, screening and relaxations of candidate slabs, 3 runs (at most 96 atoms): from 1.7 min (1 face) to 4.1 min (13 faces) on 16 vCPUs, summing to 8.8 min.", "r²SCAN relaxation in a fixed cell, 7 runs (spin-polarised, cell with vacuum): from 55 s (40 atoms, 16 k-points, 5 steps) to 4.0 min (50 atoms, 25 k-points, 7 steps) on 16 vCPUs (AMD EPYC), summing to 15 min.", "r²SCAN single point, 11 runs (spin-polarised): from 32 s (40 atoms, 9 k-points, cell with vacuum) to 4.7 min (60 atoms, 81 k-points, cell with vacuum) on 16 vCPUs, summing to 20 min.", "r²SCAN single point, 4 runs (spin-polarised): from 34 s (10 atoms, 252 k-points) to 53 s (30 atoms, 9 k-points, cell with vacuum) on 4 vCPUs (AMD EPYC), summing to 3.0 min.", "r²SCAN single point with band energies, 3 runs (spin-polarised, cell with vacuum): from 2.4 min (60 atoms, 25 k-points, bands at 22 k-points) to 4.3 min (50 atoms, 36 k-points, bands at 38 k-points) on 16 vCPUs (AMD EPYC), summing to 11 min.", "r²SCAN single point with band energies, 2 runs (10 atoms, bands at 1 k-point, spin-polarised): 14 s (63 k-points) and 23 s (189 k-points) on 4 vCPUs (AMD EPYC).", "HSE06 single point with band energies (10 atoms, 63 k-points, bands at 4 k-points, spin-polarised): 47 s on 16 vCPUs (AMD EPYC).", "HSE06 single point, 3 runs (9 k-points, spin-polarised, cell with vacuum): from 25 min (30 atoms) to 61 min (40 atoms) on 16 vCPUs (AMD EPYC), summing to 1.9 h.", "Together these used 46 vCPU-hours.", "These runs were for 3 cuts of its faces together."]}}